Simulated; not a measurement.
{"formula": "Cs2AgScCl6", "space_group": "Fm-3m", "property": "spin–orbit splittings at the band edges", "method": {"name": "r²SCAN with spin–orbit coupling", "program": "dft", "known_error": "In our tests on 11 semiconductors with no atom heavier than tellurium, r²SCAN's split-off energies were typically 5% under the measured ones (in Carrier and Wei, arXiv:cond-mat/0403409), while its gaps are usually too narrow, and its spin splittings have had only one test against measurement (Sakano et al., arXiv:1205.3005)."}, "notes": ["The bands, and so the gap, were made self-consistent with spin–orbit coupling, with no atom moved.", "The crystal has an inversion, which with time reversal keeps every level twofold, so no band's spins are split.", "The remaining notes are on the crystal's structure and ground state.", "r²SCAN+rVV10 puts Cu's and Ag's filled d levels too high, so such a compound's gap is typically 1 to 2 eV too narrow, and can close."], "values": {"r²SCAN_gap_without_the_coupling_eV": 3.59, "r²SCAN_gap_with_the_coupling_eV": 3.56, "valence_top_at": "L", "conduction_bottom_at": "X", "valence_spin_splitting_meV": 0, "valence_spin_splitting_coefficient_α_eV_Å": 0, "conduction_spin_splitting_meV": 0, "conduction_spin_splitting_coefficient_α_eV_Å": 0}, "structure": {"cell": {"a": 10.376}, "sites": [["Cs", "8c", 0.25, 0.25, 0.25], ["Ag", "4a", 0, 0, 0], ["Sc", "4b", 0.5, 0.5, 0.5], ["Cl", "24e", 0.2604, 0, 0]], "relaxed_in": "r²SCAN+rVV10", "starting_structure": "a calculated one from the Materials Project"}, "ground_state": {"method": "r²SCAN+rVV10", "program": "dft", "energy_above_hull_meV_per_atom": 0, "magnetic_order": "none"}, "notes_on_the_results": {"notes": ["Without the coupling, neither edge is a threefold level that lies clear of the other bands, so no split-off energy is given."]}, "run_times": {"this_property": ["r²SCAN single point, 2 runs (10 atoms): 3 s (3×3×3 k-mesh) and 8 s (5×5×5 k-mesh) on 4 vCPUs (Intel Xeon).", "r²SCAN single point with band energies, 2 runs (10 atoms, 3×3×3 k-mesh): 5 s (bands at 7 k-points) and 8 s (bands at 22 k-points) on 4 vCPUs.", "r²SCAN+SOC single point with band energies (10 atoms, 3×3×3 k-mesh, with a search for the band edges over many further k-points): 6 s on 16 vCPUs (AMD EPYC).", "Together these used 3.2 vCPU-minutes."]}}